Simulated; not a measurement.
{"formula": "BaFeO3", "space_group": "P6_3/mmc", "property": "surface energy and work function", "of": {"face": "(1 0 -1 1)", "terminations": ["Fe, with BaO at 0.34 Å beneath it as cut", "BaO, with Ba2O5 at 0.85 Å beneath it as cut"]}, "method": {"name": "r²SCAN on a slab", "program": "dft", "known_error": "In our r²SCAN tests on four faces of Fe and Ni, work functions were 0.25 to 1.0 eV too low, and Fe's mean surface energy matched measurement; other magnets' are untested."}, "notes": ["The slab was started in the crystal's magnetic order, and no other was tried at the face.", "The surface stress is rough: in our test on one face of a metal, it went from 0.8 to 1.9 N/m with the mesh and the thickness.", "The moments are sizes, for each element's outermost atoms, however deep those lie. Each is within a sphere whose radius is about 0.4 of its atom's shortest bond, so a change in that bond at the face changes the value by that alone.", "The cut breaks 27.0 Ba–O (2.81 to 2.85 Å) and 6.1 Fe–O (1.86 to 2.03 Å) bonds per nm², for the two new faces together.", "The slab's two sides differ, so its energy and stress are their means, and any pair of numbers is in the order of the terminations.", "The slab's atoms weren't shaken in DFT, so any distortion that orders the orbitals at the face may have been missed. In our tests with a U on six faces whose ions have a choice of orbitals, shaking lowered two surface energies, by 12 and 23%.", "The slab is bare and stoichiometric. A learned potential (PET-OMat) chose its cut and starting positions, from which r²SCAN relaxed it, with its middle held. A reconstruction may have been missed, and no other thickness was tried.", "The remaining notes are on the crystal's structure and ground state.", "Without a U, r²SCAN can turn an insulating oxide or halide with moments into a metal.", "r²SCAN can give a metal moments that are too large, or that the real one lacks, and can choose the wrong order."], "caution": "Some of these results are doubtful; see the notes after them.", "values": {"mean_surface_energy_J_per_m2": 0.94, "work_function_eV": [3.48, 3.63], "mean_tensile_surface_stress_averaged_over_directions_N_per_m": -0.3, "outer_atoms_move_out_from_slab_middle_A": [{"Fe": -0.52}, {"O": -0.04, "Ba": -0.07}], "moment_within_spheres_of_topmost_atoms_μB": [{"Fe": 2.29}, {"Fe": 2.98}], "their_moment_within_spheres_in_the_crystal_μB": [{"Fe": 3.65}, {"Fe": 2.17}]}, "structure": {"cell": {"a": 5.626, "c": 13.661}, "sites": [["Ba", "2b", 0, 0, 0.25], ["Ba", "4f", "1/3", "2/3", 0.0903], ["Fe", "2a", 0, 0, 0], ["Fe", "4f", "1/3", "2/3", 0.6561], ["O", "6h", 0.5218, 0.0436, 0.25], ["O", "12k", 0.1724, 0.3448, 0.5834]], "relaxed_in": "r²SCAN", "starting_structure": "a calculated one from the Materials Project", "slab": {"atoms": 90, "thickness_A": 13.8, "surface_cell": {"a": 5.63, "b": 14.77, "gamma": 79.0}}}, "ground_state": {"method": "r²SCAN", "program": "dft", "energy_above_hull_meV_per_atom": 23, "magnetic_order": "ferromagnetic"}, "notes_on_the_results": {"notes": ["In r²SCAN+U (U = 2.5 eV on Fe) the crystal is a metal. Here it's relaxed and cut without the U, which our slabs keep only for closed shells, or for magnets with a clear gap. The slab's d or f electrons may still have settled in other orbitals than the crystal's, which isn't checked directly.", "Another cut of this face gives 0.98 J/m², as the mean of its two sides.", "The remaining notes are on the crystal's structure and ground state.", "The crystal lies 23 meV per atom above another structure of this formula, in space group R3m.", "The ground state's Fermi level lies about 0.4 eV above a gap of about 0.6 eV, with 2 electrons between them for every 30 atoms."]}, "run_times": {"this_property": ["The learned potential PET-OMat, first guess at the structure, which DFT may not use (30 atoms): 8 s on 4 vCPUs (AMD EPYC).", "The learned potential PET-OMat, screening and relaxations of candidate slabs, 4 runs: from 75 s (at most 96 atoms, 1 face) to 3.6 min (at most 159 atoms, 8 faces) on 16 vCPUs (Intel Xeon), summing to 8.4 min.", "r²SCAN relaxation in a fixed cell, 5 runs (spin-polarised, cell with vacuum): from 70 s (30 atoms, 49 k-points, 8 steps) to 31 min (90 atoms, 21 k-points, 13 steps) on 16 vCPUs (AMD EPYC), summing to 57 min.", "r²SCAN single point, 9 runs (spin-polarised): from 37 s (30 atoms, 500 k-points) to 14 min (90 atoms, 40 k-points, cell with vacuum) on 16 vCPUs (AMD EPYC), summing to 45 min.", "Together these used 29 vCPU-hours.", "These runs were for 5 cuts of its faces together."]}}